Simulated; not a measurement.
{"formula": "AgCu2InF8", "space_group": "I-4", "property": "a calculation that gave no result", "of": {"calculation": "magnetocrystalline anisotropy", "settings": {"functional": "r2SCAN", "self-consistent": true}}, "method": {"name": "magnetocrystalline anisotropy, for the crystal as relaxed in r²SCAN+U (U = 3 eV on Cu)", "program": "dft"}, "notes": ["The remaining notes are on the crystal's structure and ground state.", "In our tests on five chlorides and bromides, the gap in r²SCAN with a U was up to 1.5 eV too narrow. We have tested no fluoride, whose gap may be several eV too narrow.", "r²SCAN+U can choose the wrong magnetic order, or give one to a crystal that really has none.", "Where Cu is beyond divalent, the gap and the moments can be false: r²SCAN with a U gave both to LaCuO₃, whose films are paramagnetic metals (Wang et al., arXiv:2504.07369, 2025)."], "caution": "The crystal's structure or ground state is in some doubt; see the notes after the results.", "structure": {"cell": {"a": 5.394, "c": 10.377}, "sites": [["Ag", "2a", 0, 0, 0], ["Cu", "2b", 0, 0, 0.5], ["Cu", "2c", 0, 0.5, 0.25], ["In", "2d", 0, 0.5, 0.75], ["F", "8g", 0.1301, 0.2974, 0.5725], ["F", "8g", 0.1958, 0.7701, 0.1928]], "relaxed_in": "r²SCAN+U (U = 3 eV on Cu)", "starting_structure": "a calculated one from the Alexandria database"}, "ground_state": {"method": "r²SCAN+U", "program": "dft", "energy_above_hull_meV_per_atom": 86, "magnetic_order": "ferromagnetic", "kind_of_order_is_decided_in_this_method": false}, "notes_on_the_results": {"notes": ["The anisotropy is not settled, since letting the spins cant changes it by more than their canting explains, as where the runs fill the orbitals in different ways. The finest k-mesh has 125 points, with a smearing of 0.05 eV.", "The remaining notes are on the crystal's structure and ground state.", "The magnetic order is undecided, since the lowest states are too close to rank with confidence.", "The gap depends on the order: in r²SCAN+U and on the same k-points, another state, with opposed spins and no net moment, has a gap that is 0.06 eV wider."]}, "run_times": {"this_calculation": ["r²SCAN single point with force-theorem magnetic anisotropy, stopped by an error (12 atoms, 5×5×5 k-mesh, spin-polarised): 60 s on 16 vCPUs (Intel Xeon).", "r²SCAN single point (12 atoms, 5×5×5 k-mesh, spin-polarised): 59 s on 4 vCPUs (Intel Xeon).", "pymatgen, Ewald sums of magnetic dipoles: 1 s on 4 vCPUs (Intel Xeon).", "r²SCAN+SOC single point, 4 runs (12 atoms, 5×5×5 k-mesh): 72 s to 4.1 min each on 16 vCPUs, summing to 9.6 min.", "Together these used 2.9 vCPU-hours."]}}